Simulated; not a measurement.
{"formula": "Cu2Ga2Te3S", "space_group": "C2", "property": "phonon spectrum", "method": {"name": "harmonic phonons by finite displacements in r²SCAN+rVV10", "program": "The DFT code for the forces and phonopy 4.13 for the dynamical matrices, with our own scripts for the force constants, their interpolation and the sums", "known_error": "In our tests of r²SCAN on insulators without moments, the highest optical frequency at Γ, without any longitudinal shift, was typically 1.3% from the measured one (91 crystals) and the entropy at 298 K 1.2% (62), with nine in ten within about 6 and 4%, but one soft polar mode was 30% too low. Those tests had phonopy's usual interpolation, and not this one, which hasn't been tested against measurement. It's least sure for the softest sound waves, which it can make too stiff or too soft, and so for the displacements, above all in layers, chains or molecules."}, "notes": ["The force constants are from frozen waves at 6 distinct wavevectors, on a superlattice that is at least 11 Å across.", "The LO–TO splitting is from Born charges and ε∞ found by perturbation theory with r²SCAN.", "The optical frequencies at Γ are without the shift of the longitudinal modes.", "The sums over the modes are given whether or not the crystal survives to each temperature, and leave out anharmonicity and thermal expansion.", "An instability between the calculated wavevectors could be missed, as could a weak one to a uniform strain.", "The Debye temperature is that of a Debye spectrum with the same mean frequency, and can lie far from the usual one, which rests on the sound waves.", "Wavevectors q are in the reciprocal axes of the conventional cell.", "The values leave out spin–orbit coupling.", "The remaining notes are on the crystal's structure and ground state.", "r²SCAN+rVV10 puts Cu's and Ag's filled d levels too high, so such a compound's gap is typically 0.6 to 1.1 eV too narrow, and can close."], "values": {"has_imaginary_modes": false, "highest_frequency_cm-1": 329, "optical_frequencies_at_gamma_cm-1": [62, 65, 80, 83, 88, 90, 143, 146, 155, 156, 165, 171, 171, 184, 198, 207, 213, 218, 285, 306, 309], "highest_longitudinal_frequency_at_gamma_cm-1": 329, "frequencies_at_zone_boundary_cm-1": {"q = (1/2, 1/2, 1/2)": [46, 47, 50, 51, 54, 62, 81, 84, 125, 135, 139, 147, 157, 166, 171, 175, 190, 203, 207, 216, 222, 288, 307, 313], "q = (1, 0, 0)": [50, 53, 57, 59, 62, 64, 71, 76, 101, 118, 147, 151, 157, 169, 171, 173, 197, 203, 208, 213, 230, 287, 308, 320], "q = (1, 0, 1/2)": [51, 57, 64, 68, 68, 76, 87, 89, 107, 119, 140, 146, 155, 160, 166, 173, 189, 197, 202, 213, 231, 288, 309, 321], "q = (1/2, 1/2, 0)": [51, 57, 65, 67, 68, 75, 86, 90, 107, 119, 138, 145, 155, 163, 169, 171, 193, 197, 204, 219, 222, 289, 311, 316], "q = (0, 0, 1/2)": [52, 58, 62, 67, 70, 75, 90, 90, 106, 116, 141, 141, 159, 165, 166, 174, 188, 201, 203, 214, 226, 291, 309, 315]}, "dispersion_cm-1": {"(ζ, 0, 0)": {"ζ = 0": [0, 0, 0, 62, 65, 80, 84, 88, 90, 143, 146, 155, 156, 166, 171, 172, 184, 207, 207, 213, 218, 285, 306, 321], "ζ = 1/4*": [17, 17, 28, 61, 64, 78, 82, 85, 88, 143, 147, 155, 156, 166, 170, 171, 187, 205, 208, 212, 220, 286, 306, 321], "ζ = 1/2*": [33, 33, 54, 61, 64, 72, 77, 81, 83, 142, 149, 149, 157, 166, 170, 171, 192, 204, 208, 212, 225, 286, 307, 320], "ζ = 3/4*": [45, 46, 59, 60, 65, 67, 73, 78, 86, 130, 147, 150, 157, 168, 171, 172, 195, 203, 208, 212, 228, 287, 308, 320], "ζ = 1": [50, 53, 57, 59, 62, 64, 71, 76, 101, 118, 147, 151, 157, 169, 171, 173, 197, 203, 208, 213, 230, 287, 308, 320]}, "(0, ζ, 0)": {"ζ = 0": [0, 0, 0, 62, 65, 80, 83, 88, 90, 143, 146, 155, 156, 165, 171, 172, 185, 198, 207, 218, 222, 285, 309, 313], "ζ = 1/4*": [33, 35, 53, 63, 68, 76, 80, 90, 90, 137, 143, 154, 155, 165, 169, 171, 188, 197, 206, 219, 222, 287, 311, 313], "ζ = 1/2*": [53, 56, 58, 61, 80, 80, 84, 84, 104, 125, 133, 149, 152, 162, 169, 171, 193, 196, 204, 218, 224, 289, 313, 315], "ζ = 3/4*": [53, 56, 60, 65, 65, 70, 78, 78, 108, 122, 138, 149, 155, 166, 169, 172, 197, 200, 208, 212, 227, 288, 310, 317], "ζ = 1": [50, 53, 57, 59, 62, 64, 71, 76, 101, 118, 147, 151, 157, 169, 171, 173, 197, 203, 208, 213, 230, 287, 308, 320]}, "(0, 0, ζ)": {"ζ = 0": [0, 0, 0, 62, 65, 80, 83, 88, 90, 143, 146, 155, 156, 165, 171, 171, 184, 205, 207, 213, 224, 289, 306, 311], "ζ = 1/8*": [17, 21, 32, 63, 67, 77, 84, 84, 92, 141, 146, 154, 157, 166, 169, 172, 185, 204, 207, 213, 225, 289, 306, 312], "ζ = 1/4*": [33, 39, 60, 65, 71, 72, 81, 83, 94, 136, 144, 150, 157, 166, 168, 173, 186, 203, 206, 213, 226, 290, 307, 313], "ζ = 3/8*": [45, 53, 62, 67, 72, 77, 85, 90, 93, 127, 142, 144, 159, 165, 167, 174, 187, 201, 204, 214, 226, 290, 308, 315], "ζ = 1/2": [52, 58, 62, 67, 70, 75, 90, 90, 106, 116, 141, 141, 159, 165, 166, 174, 188, 201, 203, 214, 226, 291, 309, 315]}}, "density_of_states": {"bin_width_cm-1": 20, "percent_of_modes": [0, 1, 11, 16, 7, 2, 6, 11, 12, 6, 11, 4, 0, 0, 4, 8, 0]}, "mean_frequency_cm-1": 152, "mean_frequency_by_element_cm-1": {"Cu": 126, "Ga": 166, "Te": 122, "S": 267}, "debye_temperature_of_the_mean_frequency_K": 292, "widest_gap_cm-1": 54, "branch_groups": [{"branches": 16, "range_cm-1": [0, 175], "kinetic_energy_percent": {"Te": 46, "Cu": 34, "Ga": 16}}, {"branches": 5, "range_cm-1": [184, 231], "kinetic_energy_percent": {"Ga": 61, "Te": 31}}, {"branches": 1, "range_cm-1": [285, 291], "kinetic_energy_percent": {"S": 84, "Cu": 14}}, {"branches": 2, "range_cm-1": [306, 329], "kinetic_energy_percent": {"S": 79, "Ga": 19}}], "zero_point_energy_meV_per_atom": 28.3, "vibrational_free_energy_meV_per_atom": {"50 K": 27, "100 K": 22, "200 K": 0, "298 K": -34, "600 K": -180, "1000 K": -433}, "vibrational_entropy_J_per_K_mol_atoms": {"50 K": 5.4, "100 K": 14.4, "200 K": 28.1, "298 K": 37.3, "600 K": 54.2, "1000 K": 66.8}, "isochoric_heat_capacity_J_per_K_mol_atoms": {"50 K": 9.1, "100 K": 16.8, "200 K": 22.2, "298 K": 23.6, "600 K": 24.6, "1000 K": 24.8}, "isochoric_specific_heat_at_298_K_J_per_g_K": 0.277, "mean_on_site_force_constant_N_per_m": {"Cu": 70, "Ga": 135, "Te": 139, "S": 147}, "rms_displacement_along_one_axis_at_298_K_Å": {"Cu": 0.122, "Ga": 0.103, "Te": 0.096, "S": 0.097}, "rms_displacement_along_one_axis_at_0_K_Å": {"Cu": 0.052, "Ga": 0.045, "Te": 0.038, "S": 0.05}, "rms_displacement_by_axis_at_298_K_Å": {"Cu": {"a": 0.123, "b": 0.121, "c": 0.125}, "Ga": {"a": 0.1, "b": 0.104, "c": 0.103}, "Te": {"a": 0.098, "b": 0.096, "c": 0.095}, "S": {"a": 0.094, "b": 0.098, "c": 0.097}}}, "structure": {"cell": {"a": 12.885, "b": 5.837, "c": 5.816, "beta": 116.17}, "sites": [["Cu", "4c", 0.113, 0, 0.8357], ["Ga", "4c", 0.1194, 0.4545, 0.3866], ["Te", "2a", 0, 0.7312, 0], ["Te", "4c", 0.2495, 0.7221, 0.7656], ["S", "2b", 0, 0.2252, 0.5]], "relaxed_in": "r²SCAN+rVV10", "starting_structure": "a calculated one, made by putting other elements into a structure from the Materials Project or the Crystallography Open Database and relaxing it with the learned potential PET-OMat"}, "ground_state": {"method": "r²SCAN+rVV10", "program": "dft", "energy_above_hull_meV_per_atom": 29, "magnetic_order": "none"}, "notes_on_the_results": {"notes": ["For the interpolation, each force constant, apart from the dipoles' part, which is summed by Ewald's method, is shared among its pair's periodic images, with weights that fall as the seventh power of their distance, and the shares are then adjusted to meet Born and Huang's conditions of rotational invariance and zero stress. That leaves the modes at the superlattice's own wavevectors as they were calculated.", "The zone's boundary is listed only where a wave doubles the cell. The softest mode there has 61% of its kinetic energy on Te, 24% on Cu and 15% on Ga. Cu moves furthest.", "The dispersion's lines are in the reciprocal axes of the conventional cell, and run from Γ up to the wave that doubles the primitive cell. A point with * is interpolated, which is least sure for the lowest branches, and can make a real mode imaginary, or an imaginary one real. At ζ = 0 the longitudinal modes have their shift for that direction."]}, "run_times": {"this_property": ["r²SCAN+rVV10 single point, 114 runs: from 14 s (8 atoms, 256 k-points) to 48 s (16 atoms, 128 k-points) on 16 vCPUs, summing to 59 min.", "r²SCAN DFPT permittivity and Born charges with their ground state (8 atoms, 135 k-points, 320-point k-mesh for the density and further k-points of its own for the field's response): 3.1 min on 16 vCPUs (AMD EPYC).", "phonopy, phonon spectrum and thermal properties from given force constants (8 atoms): 3 s on 4 vCPUs (Intel Xeon).", "phonopy, phonon spectrum and thermal properties from given force constants (8 atoms): 16 s on 1 vCPU (Intel Xeon).", "phonopy, phonon density of states from given force constants (8 atoms): 7 s on 1 vCPU (Intel Xeon).", "phonopy, phonon dispersion from given force constants (8 atoms): 1 s on 1 vCPU (Intel Xeon).", "Together these used 17 vCPU-hours."]}}